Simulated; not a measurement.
{"film": "amorphous In–Ga–Zn oxide (In:Ga:Zn = 2:3:1)", "defect": "an oxygen vacancy", "method": "Plane-wave PAW DFT in VASP 6.6.1, with the potentials In_d, Ga_d_GW, Zn, O and H, at 450 eV, in a periodic amorphous cell of about 72 metal atoms, made self-consistent at the one k-point (¼, ¼, ¼). Each run begins with a rough one in PBEsol, which in a charged cell gives a BRMIX warning, as it starts from neutral atoms. Every run is a single point at a structure that r²SCAN relaxed in our DFT code, in a cell that a learned potential had quenched. A defect's structure is a minimum from a search about one site. It needn't be the lowest there, nor its charge the stable one. The cell has one defect for about 100 O, and a uniform background cancels any charge. Its O are matched to the perfect film's by the least movement, which also names any vacant site, and a distance from the defect is from the nearest of that site and its H. r²SCAN and LAK are meta-GGAs, and HSE06 is a screened hybrid. A shift is a core electron's binding energy, as XPS sees it, less its element's mean in the perfect cell. An initial-state shift has no hole, and is that of the depth of r²SCAN's 1s level, for the metals too. A shift with the hole comes from the cost in total energy of taking an electron from one atom's O 1s, In 3d, Ga 2p or Zn 2p shell and out of the cell, while the valence electrons relax, without spin, and the atoms and the other core electrons are held. That cost less the 1s level's depth is set against its mean over eight O, or two atoms of that metal, drawn at random from the perfect cell, and the difference is added to the initial-state shift. A defect's cell is aligned with the perfect one on the levels of the half of the atoms that lie furthest from the defect. The atoms described are any hydroxyl's O, the nearest metal to any H on metal and, where electrons are trapped, the nearby metal or pair of metals whose spheres gain most s electrons in r²SCAN. Beside an H, those must also match the metals that hold the electrons in our DFT code. If that leaves no O or no metal, the most changed one is added, which is that within 4 Å whose 1s level the defect moves most, up or down. In, Ga and Zn count as bonded to O within 2.65, 2.35 and 2.5 Å, and to H within 2.45, 2.2 and 2.25, and H to O within 1.3.", "film's_making": "The film is modelled by 8 cubic, periodic and stoichiometric cells of 174 atoms, with no surface and no hydrogen of their own. A learned potential cooled each from a melt, at 10 K/ps from 1,900 to 700 K, at no pressure. r²SCAN relaxed the cells to zero pressure, though a cube keeps a shear stress of about 1 GPa, and aged them: it put a vacancy (neutral, and +2) or a proton at each O, or a hydride beside each metal atom, relaxed, undid that and relaxed again, and kept any form that was over 0.04 eV lower with no O–O or metal–metal bond. A wider search can still find lower ones. A sputtered or ALD film isn't made so, and its structure may differ.", "known_errors": "An initial-state shift can have the wrong sign beside a defect: in our first 450 or so defects, r²SCAN's hole added 0.4 to 1.0 eV at a hydroxyl, and took 0.3 to 1.0 eV from a metal with trapped electrons, 0.2 ± 0.1 from a hydride's metal and 0.1 ± 0.2 from an O beside a vacancy. Beside a charged defect that was alone, with no free carriers, the shifts would be roughly 0.2 eV higher for each positive charge and lower for each negative one, which can be 100% of them, and that isn't added. The few drawn atoms leave the zero of the shifts with a hole unsure by about 0.04 eV, or 8% of a shift of 0.5 eV. In five defects' cells, a cutoff of 600 eV or four k-points moved r²SCAN's shifts by at most 0.01 eV, or 2% of their mean size. Between gases, such shifts were within about 5% of those of PySCF with all electrons, though each metal had only two or three gases. No larger cell was tried, and no second code has repeated a film.", "lab_check": "Against hydroxyls' measured O 1s shifts in eight crystalline hydroxides and oxyhydroxides, r²SCAN's were 14% (0.16 eV) off on average, mostly too small, which passes our bar of 25%. LAK's and HSE06's were 12% off. In amorphous InGaZnO₄, ZnGa₂O₄ and ZnAl₂O₄, seven separations of O 1s from a metal's line, less the same in that metal's own oxide, were 92% (0.23 eV) off in r²SCAN, which misses that bar, though the sources themselves scatter by 0.1 to 0.3 eV. The shifts of metal–metal bonds in GaSe and InSe had the right sign and were 33% too small, but are too few for a test. No shift at a vacancy or a hydride was checked.", "series": "XPS shifts: oxygen vacancies in amorphous In–Ga–Zn oxide (In:Ga:Zn = 2:3:1)", "cell": {"name": "cell 6, site 72", "atoms_with_no_defect": "In24 Ga36 Zn12 O102", "side_Å": 13.13, "film's_density_g/cm³": 5.81}, "charge": "+2", "metals_about_the_vacant_site_in_the_perfect_film": "InGa2", "atoms_within_4_Å_of_the_defect_or_described_below,_by_their_numbers_in_this_cell,_xyz_in_Å": "the vacant site: 0.00 0.00 0.00; O 78: 1.10 0.53 -1.53; In 16: 1.83 -0.74 0.05; O 85: 0.34 -1.38 1.55; Ga 46: -0.55 0.99 -2.02; Ga 54: -1.50 -1.62 1.22; O 116: -1.09 2.30 -0.85; O 149: -1.97 -0.09 -2.48; O 114: -2.42 -2.14 -0.23; O 140: 3.28 0.86 0.20; O 142: -2.67 -0.47 2.09; O 151: 2.56 -1.60 -1.68; Ga 47: -3.17 -0.82 -1.28; O 166: 1.51 3.22 -0.58; O 143: -3.59 0.81 -0.48; Ga 42: 0.72 -0.65 3.62; O 159: 2.42 -0.14 2.88; O 147: 0.16 1.18 3.63; In 15: 2.67 2.07 -1.81; O 137: 3.08 -2.36 0.66; Zn 60: 0.54 -3.41 2.00", "about_this_form": ["The film doesn't go back once this defect is undone, so its changes include a lasting rearrangement."], "atoms": [{"line": "O 1s of atom 85", "is": "the most changed O within 4 Å", "neighbours_(and_how_many_O_each_metal_has)": "Ga at 1.88 Å (4 O), Zn at 2.09 Å (4 O), In at 2.21 Å (5 O), Ga at 2.23 Å (5 O)", "from_the_defect_Å": 2.1, "in_the_perfect_film": "Zn at 1.92 Å (4 O), Ga at 1.92 Å (4 O), Ga at 1.97 Å (5 O), In at 2.28 Å (6 O)", "moved_from_there_Å": 0.49, "initial-state_shift_in_r²SCAN_eV": 1.48, "of_which_the_change_from_the_perfect_film_eV": 0.39, "shift_with_the_hole_eV": {"r²SCAN": 1.21, "LAK": 1.21, "HSE06": 1.26}}, {"line": "Zn 2p of atom 60", "is": "the most changed metal within 4 Å", "neighbours": "O at 1.96, 2.03, 2.03 and 2.09 Å; nearest metal Zn at 2.71 Å", "from_the_defect_Å": 3.99, "in_the_perfect_film": "O at 1.92, 1.96, 1.96 and 2.01 Å; nearest metal Zn at 2.72 Å", "moved_from_there_Å": 0.26, "initial-state_shift_in_r²SCAN_eV": 0.85, "of_which_the_change_from_the_perfect_film_eV": 0.43, "shift_with_the_hole_eV": {"r²SCAN": 0.9, "LAK": 0.94, "HSE06": 0.96}}], "other_atoms_within_4_Å": {"columns": "the atom (and its neighbours), its distance from the defect in Å, its initial-state shift in r²SCAN, and the change in that from the perfect film, in eV", "rows": ["O 78 (In2Ga, was In2Ga2) 1.95 -0.24 -0.10", "In 16 (5 O, was 6 O) 1.97 0.35 0.20", "Ga 46 (4 O) 2.32 -0.20 0.01", "Ga 54 (4 O) 2.52 0.59 0.15", "O 116 (InGa2) 2.68 -0.30 -0.04", "O 149 (Ga3) 3.16 -0.16 -0.15", "O 114 (InGa2) 3.24 0.14 -0.12", "O 140 (In3Ga, was In2Ga) 3.40 0.54 0.24", "O 142 (InGa2) 3.42 0.57 0.20", "O 151 (InGa2) 3.46 -0.83 -0.04", "Ga 47 (4 O) 3.52 -0.22 -0.33", "O 166 (InGa2) 3.60 -0.61 -0.38", "O 143 (InGa2) 3.71 -0.40 -0.17", "Ga 42 (5 O) 3.75 0.71 0.21", "O 159 (InGa2, was In2Ga2) 3.76 0.32 -0.12", "O 147 (InGa2) 3.82 0.34 0.20", "In 15 (6 O, was 5 O) 3.83 -0.02 -0.01", "O 137 (In2Ga) 3.94 -0.46 0.00"]}, "initial-state_shifts_in_r²SCAN_of_the_cell's_101_O": {"mean_change_from_the_perfect_film_of_the_13_within_4_Å_eV": -0.01, "greatest_eV": {"here": 1.48, "at_the_same_sites_in_the_perfect_film": 1.09}, "number_over_+0.8_eV": {"here": 1, "at_the_same_sites_in_the_perfect_film": 1}}, "rough_addition_to_the_shifts_beside_the_defect_if_it_were_alone,_with_no_background_or_free_carriers,_as_a_point_charge_in_the_film's_calculated_static_permittivity_eV": 0.39, "mean_seconds_for_one_hole_on_16_vCPUs,_with_the_last_two_starting_from_r²SCAN's_orbitals": {"the start in PBEsol": 275, "r²SCAN": 423, "LAK": 493, "HSE06": 2852}, "run_times": ["r²SCAN ground state, with core levels and field gradients, in VASP, 2 runs (173 to 174 atoms): 623 to 650 s each on 16 vCPUs (Intel Xeon).", "single points with a core hole in r²SCAN, then LAK, then HSE06, in VASP, 2 runs (173 atoms): 3,938 to 4,152 s each on 16 vCPUs (AMD EPYC).", "LAK ground state, with core levels and field gradients, in VASP (173 atoms): 891 s on 16 vCPUs (AMD EPYC).", "HSE06 ground state, with core levels and field gradients, in VASP (173 atoms): 2,471 s on 16 vCPUs (Intel Xeon)."]}